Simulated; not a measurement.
{"formula": "GeO2", "space_group": "P4_2/mnm", "property": "point defect", "of": {"defect": "interstitial H"}, "method": {"name": "HSE06 supercell at one k-point, with the atoms held where r²SCAN left them after a search in PBEsol, and corrected for its size", "program": "VASP 6.6.1, with our DFT code for the band gap and the permittivities, and pydefect 0.10.1 for the correction", "known_error": "Hydrogen's levels were 0.09 eV from measured ones on average in eight semiconductors, though in wide gaps it came out deep where a shallow state is also seen."}, "notes": ["Charges from +1 to −1 were calculated, in a supercell of 96 atoms whose images lie 10.5 Å apart. There, at one mean-value k-point, away from Γ, VASP relaxed ten defect structures with PBEsol, and then, with r²SCAN, the best at each charge that the defect held. A relaxation stops, often at its first step in the second functional, once it is predicted to gain under 4 meV more in the first or 8 meV in the second, and that gain is counted. One that runs out of steps may have up to 50 meV left. The size correction (after Kumagai and Oba) uses a static permittivity of 10.4 to 14.1 by axis.", "Only the nearest neighbours are listed, so longer bonds may be left out.", "The remaining notes are on the crystal's structure and ground state.", "The gap in r²SCAN is typically 20 to 30% too narrow, by our tests."], "caution": "Some of these results are doubtful; see the notes after them.", "structure": {"cell": {"a": 4.411, "c": 2.87}, "sites": [["Ge", "2a", 0, 0, 0], ["O", "4f", 0.306, 0.306, 0]], "relaxed_in": "r²SCAN", "starting_structure": "a calculated one from the Materials Project"}, "values": {"host_band_gap_eV": 3.73, "stable_charges": [1, 0], "transition_levels": [{"charges": "+1/0", "above_valence_band_eV": 3.71, "below_conduction_band_eV": 0.02, "kind": "shallow donor"}]}, "ground_state": {"method": "r²SCAN", "program": "our DFT code", "energy_above_hull_meV_per_atom": 0, "magnetic_order": "none"}, "notes_on_the_results": {"notes": ["VASP then ran HSE06 on two of the defect's structures and on the perfect cell, with the atoms held. Those are the states that were stable in r²SCAN or might become so, and the hybrid hasn't tested any other charge. The valence-band top is the perfect cell's highest level, moved by r²SCAN's step from its k-point to the true top, and the gap of 3.7 eV is HSE06's by our DFT code.", "As the Fermi level rises through the gap, the defect's charge goes from +1 to 0. (+1/0) is shallow: no deeper state of its electron was found, and a hydrogen-like model with a calculated band mass of 0.27 free-electron masses binds it by roughly 0.022 eV. No negative state was found to be stable in the gap.", "Counting from the valence-band top, the study from r²SCAN's energies, in the same gap, has (+1/0) shallow, about 0.022 eV from the conduction-band bottom by a hydrogen-like model.", "At a charge of +1, it has 1 O at 1.01 Å.", "In HSE06 some of the charge is in a band at a charge of 0, so that state is left out.", "These further numbers aren't settled. A state at a charge of 0 isn't counted, since some of the charge is in a band. If it is counted, then by HSE06's own states, at +1 and 0, (+1/0) lies 0.76 eV inside the conduction band. The energy of so spread an electron depends on the cell. At its one k-point, the perfect crystal's lowest empty level lies 1.05 eV above the conduction-band bottom, and the electron gains up to 0.15 eV by exchange with itself.", "A shallow level's depth isn't the hybrid's own, since the model takes its mass and permittivity from the study in r²SCAN. HSE06 often makes so wide a gap too narrow, by a few tenths of an eV or, in the widest, by over 2 eV, so levels may lie further from one edge or both than is given, and one just inside the true gap may be missed.", "The remaining notes are on the crystal's structure and ground state.", "The crystal's relaxation began in space group Pnnm with 6 atoms in the primitive cell, and ended within 0.03 Å of the higher symmetry of space group P4_2/mnm."]}, "run_times": {"this_property": ["Our DFT code, r²SCAN single point (6 atoms, 160 k-points): 4 s on 4 vCPUs (AMD EPYC).", "Our DFT code, HSE06 single point (6 atoms, 200 k-points): 8 s on 16 vCPUs (AMD EPYC).", "Our DFT code, r²SCAN single point with band energies (6 atoms, 490 k-points, bands at 4 k-points): 6 s on 4 vCPUs (AMD EPYC).", "Our DFT code, r²SCAN DFPT Γ-point phonons, permittivity and Born charges with their ground state (6 atoms, 250 k-points, further k-points of its own for the field's response): 23 s on 4 vCPUs (AMD EPYC).", "pydefect, finite-size charge corrections, 13 runs: 2 to 3 s each on 4 vCPUs (AMD EPYC), summing to 36 s.", "Its runs, timed or not, include those on the perfect crystal, and the semilocal search for the defect's structures."]}}